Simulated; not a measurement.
{"material": "amorphous Zr₀.₈Y₀.₂O₁.₉ on Si", "family": "amorphous insulators on silicon, germanium and other cubic channels", "design": {"channel": "Si", "host": "Zr", "guest": "Y", "share": 0.2, "nitrogen": 0}, "what": "one periodic stack of amorphous Zr₀.₈Y₀.₂O₁.₉ and Si(001), with two interfaces", "formula": "Y8Zr32O92Si88", "method": "A stack is periodic, with two abrupt interfaces on Si(001), and has no native oxide, interlayer, hydrogen or fixed charge. The insulator has just enough extra anions to take the electrons of the faces' cut bonds. The insulator was melted and quenched between the faces by the learned potential PET-MAD, with every mass set to 25 u, under restraints that keep the channel whole, its back bonds free of anions, the anions apart and the film unpolarised. Then r²SCAN relaxed it for up to about eight steps at one k-point, with the channel's inner planes held, and lined up the two sides by the potentials at their atoms. The insulator's edges are medians over 6 cells of the glass alone, which PET-MAD quenched and r²SCAN relaxed. They are from PBE0 with 1/ε∞ of exact exchange, in one snapshot of PET-MAD's zero-point and 300 K vibrations. The channel's edges are HSE06's at r²SCAN's lattice, with the valence edge raised as spin–orbit coupling raises r²SCAN's. The code is our DFT code, but for the channel's lattice and spin–orbit shift and the glass's ε∞, which are VASP's.", "check_against_measurements": {"summary": "This method failed its check, against internal photoemission from one group on 12 channels and photoemission from seven groups on silicon. Between channels, a change in the insulator's conduction edge over the channel's valence edge was 0.68 eV off (root mean square), where 0.5 was allowed and predicting no change gives 0.70. A change of insulator was 0.69 eV off for electrons, against 0.64, and 0.87 for holes, against 0.92. Without silica, both were about twice as far off as predicting no change. Against internal photoemission, the conduction edges of insulators other than silica lay 0.5 eV too low on silicon, on average, and 0.5 eV too high on germanium. Barriers for holes were 0.7 eV too high on average, and Al₂O₃'s and HfO₂'s on silicon 0.9 to 2.3 eV too high. Nine of the alloy channels weren't compared, SiGe among them. The channel's gap, which the barrier for electrons subtracts, is unchecked, as are the density, the permittivity and the bonds.", "properties": {}}, "caveats": ["The potential feels no long-range field, and it sets where the ions near the interface end up, and so the interface's dipole. Melting eight pairs again in r²SCAN moved their mean barriers by up to 0.7 eV, and the standard errors leave that out.", "A stack has a gap if r²SCAN gives it over 0.3 eV at its one k-point. The others are averaged in, and the mean is unsound if they are the majority.", "By our own rule, a cell is partly crystallised if its cations' strongest Bragg peak is over half a perfect crystal's. Glassy ones have 0.15 to 0.4 of it, and some lie between.", "The hybrid's gaps of these glasses can miss those of real films by about 2 eV either way. Silica's is 9.9 eV against a measured 8.9 (Afanas'ev and Stesmans, 2000)."], "why_null": "On silicon, melts by this potential put the conduction edges of Al₂O₃, AlN and ZrO₂ 0.9 to 1.7 eV below those from internal photoemission, so such melts' barriers are left null where the cations are mostly Al or mostly Zr.", "against_photoemission": "This very pair wasn't compared. In the check's ZrO₂ on Si, the insulator's conduction edge over the channel's valence edge is 0.57 eV below the median of 3 series of measurements (whose values span 1.0 eV), and the barrier for holes is 0.30 eV above the median of 3 series of measurements (whose values span 0.6 eV). This design may miss by another amount.", "this_stack": {"electron_barrier_ev": null, "hole_barrier_ev": null, "r2scan_gap_at_one_k_point_ev": 1.311}, "mean_of_all_stacks": {"electron_barrier_ev": null, "hole_barrier_ev": null, "percent_with_a_gap": 100.0}, "partly_crystallised": false, "strongest_bragg_peak_of_the_cations": 0.176, "mean_atom_of_the_channel_faces": {"bonds_to_insulator_anions": 2.0, "bonds_to_insulator_cations": 0.0, "bonds_along_the_face": 0.0, "share_with_under_four_bonds": 0.0}, "largest_force_left_ev_angstrom": 0.079, "quench_ps": 13.8, "structure_from_learned_potential": {"lattice_angstrom": [[10.88, 0.0, 0.0], [0.0, 10.88, 0.0], [0.0, 0.0, 31.507]], "sites_fractional": [["Si", 0.9753, 0.9677, 0.4349], ["Si", 0.291, 0.2499, 0.4371], ["Si", 0.9851, 0.4889, 0.4381], ["Si", 0.2712, 0.7723, 0.428], ["Si", 0.481, 0.9766, 0.4234], ["Si", 0.7749, 0.2831, 0.4305], ["Si", 0.4696, 0.4855, 0.433], ["Si", 0.7641, 0.7606, 0.4335], ["Si", 0.1303, 0.3667, 0.3976], ["Si", 0.3774, 0.1247, 0.384], ["Si", 0.122, 0.8769, 0.3886], ["Si", 0.3698, 0.6224, 0.3866], ["Si", 0.6246, 0.385, 0.3902], ["Si", 0.8786, 0.1255, 0.3925], ["Si", 0.6288, 0.8659, 0.3872], ["Si", 0.8788, 0.6228, 0.3904], ["Si", 0.0047, 0.2498, 0.3487], ["Si", 0.2458, 0.0007, 0.3444], ["Si", 0.0003, 0.7486, 0.3458], ["Si", 0.2422, 0.4936, 0.3471], ["Si", 0.5059, 0.2544, 0.3451], ["Si", 0.7514, 0.0025, 0.3468], ["Si", 0.4996, 0.7455, 0.3446], ["Si", 0.7508, 0.5038, 0.3458], ["Si", 0.125, 0.125, 0.3021], ["Si", 0.375, 0.375, 0.3021], ["Si", 0.125, 0.625, 0.3021], ["Si", 0.375, 0.875, 0.3021], ["Si", 0.625, 0.125, 0.3021], ["Si", 0.875, 0.375, 0.3021], ["Si", 0.625, 0.625, 0.3021], ["Si", 0.875, 0.875, 0.3021], ["Si", 0.0, 0.0, 0.259], ["Si", 0.25, 0.25, 0.259], ["Si", 0.0, 0.5, 0.259], ["Si", 0.25, 0.75, 0.259], ["Si", 0.5, 0.0, 0.259], ["Si", 0.75, 0.25, 0.259], ["Si", 0.5, 0.5, 0.259], ["Si", 0.75, 0.75, 0.259], ["Si", 0.125, 0.375, 0.2158], ["Si", 0.375, 0.125, 0.2158], ["Si", 0.125, 0.875, 0.2158], ["Si", 0.375, 0.625, 0.2158], ["Si", 0.625, 0.375, 0.2158], ["Si", 0.875, 0.125, 0.2158], ["Si", 0.625, 0.875, 0.2158], ["Si", 0.875, 0.625, 0.2158], ["Si", 0.0, 0.25, 0.1727], ["Si", 0.25, 0.0, 0.1727], ["Si", 0.0, 0.75, 0.1727], ["Si", 0.25, 0.5, 0.1727], ["Si", 0.5, 0.25, 0.1727], ["Si", 0.75, 0.0, 0.1727], ["Si", 0.5, 0.75, 0.1727], ["Si", 0.75, 0.5, 0.1727], ["Si", 0.125, 0.125, 0.1295], ["Si", 0.375, 0.375, 0.1295], ["Si", 0.125, 0.625, 0.1295], ["Si", 0.375, 0.875, 0.1295], ["Si", 0.625, 0.125, 0.1295], ["Si", 0.875, 0.375, 0.1295], ["Si", 0.625, 0.625, 0.1295], ["Si", 0.875, 0.875, 0.1295], ["Si", 0.0032, 0.9961, 0.0849], ["Si", 0.2504, 0.2527, 0.0839], ["Si", 0.0061, 0.4983, 0.0835], ["Si", 0.2496, 0.7487, 0.085], ["Si", 0.4985, 0.0016, 0.0881], ["Si", 0.7529, 0.2482, 0.0878], ["Si", 0.5028, 0.4975, 0.0847], ["Si", 0.758, 0.7431, 0.0848], ["Si", 0.1331, 0.3775, 0.0365], ["Si", 0.384, 0.1304, 0.0427], ["Si", 0.1235, 0.8692, 0.0389], ["Si", 0.3772, 0.6238, 0.0414], ["Si", 0.6352, 0.3716, 0.0431], ["Si", 0.8807, 0.1291, 0.0444], ["Si", 0.6273, 0.8758, 0.0481], ["Si", 0.8853, 0.6218, 0.0375], ["Si", 0.9818, 0.2657, 0.9968], ["Si", 0.2747, 0.9851, 0.0031], ["Si", 0.0292, 0.7207, 0.9885], ["Si", 0.2498, 0.5207, 0.991], ["Si", 0.538, 0.2261, 0.9988], ["Si", 0.7355, 0.0149, 0.0067], ["Si", 0.4871, 0.776, 0.0041], ["Si", 0.7758, 0.4725, 0.9974], ["Zr", 0.0844, 0.0299, 0.5402], ["Zr", 0.3573, 0.2666, 0.7508], ["Y", 0.0689, 0.0341, 0.9178], ["O", 0.1788, 0.6689, 0.8381], ["O", 0.0021, 0.976, 0.5953], ["O", 0.0971, 0.4073, 0.6315], ["O", 0.843, 0.897, 0.7578], ["O", 0.8654, 0.7052, 0.5728], ["O", 0.9598, 0.4598, 0.5722], ["O", 0.636, 0.115, 0.9884], ["O", 0.7062, 0.5252, 0.9566], ["O", 0.0128, 0.5552, 0.4842], ["O", 0.2084, 0.3137, 0.7078], ["Y", 0.3428, 0.5596, 0.8271], ["Zr", 0.584, 0.93, 0.6629], ["Y", 0.0203, 0.65, 0.8807], ["Zr", 0.8878, 0.9465, 0.8213], ["O", 0.1729, 0.5966, 0.6778], ["O", 0.496, 0.5654, 0.4758], ["O", 0.8294, 0.5565, 0.6366], ["Zr", 0.1509, 0.0464, 0.7411], ["O", 0.8952, 0.9642, 0.887], ["Zr", 0.6186, 0.2528, 0.6946], ["O", 0.7739, 0.4321, 0.8103], ["Zr", 0.7418, 0.8789, 0.9101], ["O", 0.4409, 0.8624, 0.703], ["O", 0.2593, 0.6708, 0.7554], ["O", 0.9008, 0.9811, 0.6768], ["Zr", 0.5899, 0.6582, 0.7322], ["O", 0.9067, 0.2331, 0.6339], ["O", 0.7099, 0.2297, 0.4725], ["O", 0.9967, 0.1544, 0.7276], ["O", 0.9714, 0.7467, 0.654], ["O", 0.384, 0.3668, 0.4462], ["Zr", 0.5355, 0.7039, 0.5162], ["Zr", 0.4575, 0.9613, 0.7604], ["Zr", 0.26, 0.0526, 0.8339], ["O", 0.0315, 0.9926, 0.4818], ["O", 0.0542, 0.2018, 0.5411], ["O", 0.491, 0.4461, 0.8675], ["O", 0.4361, 0.2588, 0.685], ["Zr", 0.0857, 0.3358, 0.8412], ["O", 0.44, 0.7057, 0.872], ["O", 0.6153, 0.0457, 0.7248], ["O", 0.6921, 0.7112, 0.8844], ["O", 0.9845, 0.7612, 0.9409], ["Zr", 0.5776, 0.7632, 0.8334], ["O", 0.5419, 0.3317, 0.757], ["O", 0.7787, 0.2736, 0.7288], ["O", 0.3898, 0.1142, 0.8792], ["O", 0.761, 0.5763, 0.7353], ["Y", 0.8366, 0.5686, 0.5268], ["Zr", 0.3043, 0.723, 0.6948], ["O", 0.8669, 0.8668, 0.4436], ["O", 0.1474, 0.0817, 0.6691], ["O", 0.5275, 0.7478, 0.9553], ["O", 0.3784, 0.8743, 0.4421], ["O", 0.119, 0.6653, 0.5764], ["O", 0.022, 0.6418, 0.7539], ["O", 0.5462, 0.5913, 0.7978], ["O", 0.8713, 0.39, 0.4489], ["O", 0.3796, 0.8783, 0.9898], ["Zr", 0.8223, 0.0739, 0.736], ["O", 0.4608, 0.9166, 0.8297], ["O", 0.7298, 0.3861, 0.5553], ["O", 0.0665, 0.9692, 0.7973], ["O", 0.5206, 0.7805, 0.6209], ["O", 0.2207, 0.7159, 0.4718], ["O", 0.2433, 0.0188, 0.954], ["Zr", 0.6737, 0.2228, 0.5326], ["Zr", 0.3262, 0.14, 0.6534], ["O", 0.4959, 0.2799, 0.9539], ["O", 0.2432, 0.8254, 0.6381], ["O", 0.88, 0.3706, 0.9829], ["Zr", 0.0514, 0.2727, 0.6781], ["O", 0.4893, 0.8835, 0.5349], ["O", 0.4333, 0.0074, 0.628], ["O", 0.4482, 0.6088, 0.6982], ["O", 0.7106, 0.7068, 0.4787], ["O", 0.3313, 0.082, 0.7207], ["O", 0.2604, 0.973, 0.55], ["O", 0.2759, 0.9231, 0.7796], ["O", 0.1168, 0.8656, 0.7169], ["O", 0.7247, 0.899, 0.6158], ["O", 0.7899, 0.933, 0.968], ["O", 0.4426, 0.1247, 0.7953], ["O", 0.2476, 0.2243, 0.6051], ["Zr", 0.1497, 0.5029, 0.736], ["O", 0.2842, 0.1613, 0.4792], ["Zr", 0.0705, 0.9049, 0.6534], ["O", 0.6861, 0.7638, 0.6847], ["O", 0.1412, 0.621, 0.9763], ["Zr", 0.6033, 0.3916, 0.8155], ["Y", 0.3851, 0.8937, 0.9141], ["O", 0.0301, 0.1904, 0.9565], ["Zr", 0.7269, 0.7122, 0.6127], ["O", 0.579, 0.9695, 0.9084], ["Y", 0.3689, 0.3159, 0.9055], ["Zr", 0.1994, 0.6132, 0.5242], ["Zr", 0.3763, 0.8409, 0.5899], ["Zr", 0.4073, 0.0546, 0.5146], ["O", 0.9603, 0.7674, 0.828], ["O", 0.5793, 0.8104, 0.7687], ["O", 0.3, 0.4352, 0.7708], ["O", 0.9831, 0.4306, 0.7028], ["Zr", 0.121, 0.776, 0.7894], ["O", 0.0347, 0.4028, 0.7827], ["O", 0.0023, 0.4565, 0.8748], ["O", 0.6746, 0.1089, 0.6524], ["O", 0.6628, 0.3683, 0.6502], ["O", 0.5025, 0.1739, 0.5454], ["O", 0.2493, 0.3953, 0.8553], ["Zr", 0.0261, 0.5868, 0.6236], ["Y", 0.5533, 0.5793, 0.9203], ["Zr", 0.8623, 0.4261, 0.7551], ["O", 0.3273, 0.4813, 0.9486], ["O", 0.1225, 0.1602, 0.866], ["Zr", 0.8098, 0.3847, 0.6137], ["O", 0.8396, 0.1096, 0.7961], ["O", 0.788, 0.1144, 0.5603], ["Zr", 0.5599, 0.0724, 0.8524], ["O", 0.6993, 0.9218, 0.8409], ["O", 0.5264, 0.0436, 0.4664], ["O", 0.6408, 0.6346, 0.5597], ["O", 0.6261, 0.2368, 0.848], ["O", 0.3641, 0.6855, 0.5484], ["Y", 0.8807, 0.7436, 0.7165], ["O", 0.2133, 0.9236, 0.8763], ["Zr", 0.1325, 0.3375, 0.5728], ["O", 0.2265, 0.4385, 0.5327], ["O", 0.2088, 0.1808, 0.7857], ["Zr", 0.8297, 0.054, 0.6191]]}, "structure_after_r2scan": {"lattice_angstrom": [[10.88, 0.0, 0.0], [0.0, 10.88, 0.0], [0.0, 0.0, 31.507]], "sites_fractional": [["Si", 0.9707, 0.9659, 0.4343], ["Si", 0.2805, 0.2504, 0.4351], ["Si", 0.976, 0.4903, 0.4372], ["Si", 0.2734, 0.7712, 0.4272], ["Si", 0.4802, 0.98, 0.4254], ["Si", 0.7717, 0.2815, 0.4325], ["Si", 0.4635, 0.4804, 0.4323], ["Si", 0.7575, 0.7637, 0.4325], ["Si", 0.1238, 0.3689, 0.3974], ["Si", 0.3741, 0.1236, 0.3846], ["Si", 0.121, 0.8766, 0.3893], ["Si", 0.3706, 0.6217, 0.3859], ["Si", 0.6218, 0.3807, 0.3912], ["Si", 0.8774, 0.1273, 0.3933], ["Si", 0.6258, 0.8713, 0.3873], ["Si", 0.8733, 0.6243, 0.3901], ["Si", 0.0026, 0.2494, 0.3482], ["Si", 0.2447, 0.9993, 0.3443], ["Si", 0.9995, 0.7479, 0.3458], ["Si", 0.2411, 0.4936, 0.3468], ["Si", 0.5038, 0.252, 0.3452], ["Si", 0.7516, 0.0039, 0.3466], ["Si", 0.5, 0.7468, 0.3444], ["Si", 0.7479, 0.5012, 0.346], ["Si", 0.125, 0.125, 0.3021], ["Si", 0.375, 0.375, 0.3021], ["Si", 0.125, 0.625, 0.3021], ["Si", 0.375, 0.875, 0.3021], ["Si", 0.625, 0.125, 0.3021], ["Si", 0.875, 0.375, 0.3021], ["Si", 0.625, 0.625, 0.3021], ["Si", 0.875, 0.875, 0.3021], ["Si", 0.0, 0.0, 0.259], ["Si", 0.25, 0.25, 0.259], ["Si", 0.0, 0.5, 0.259], ["Si", 0.25, 0.75, 0.259], ["Si", 0.5, 0.0, 0.259], ["Si", 0.75, 0.25, 0.259], ["Si", 0.5, 0.5, 0.259], ["Si", 0.75, 0.75, 0.259], ["Si", 0.125, 0.375, 0.2158], ["Si", 0.375, 0.125, 0.2158], ["Si", 0.125, 0.875, 0.2158], ["Si", 0.375, 0.625, 0.2158], ["Si", 0.625, 0.375, 0.2158], ["Si", 0.875, 0.125, 0.2158], ["Si", 0.625, 0.875, 0.2158], ["Si", 0.875, 0.625, 0.2158], ["Si", 0.0, 0.25, 0.1727], ["Si", 0.25, 0.0, 0.1727], ["Si", 0.0, 0.75, 0.1727], ["Si", 0.25, 0.5, 0.1727], ["Si", 0.5, 0.25, 0.1727], ["Si", 0.75, 0.0, 0.1727], ["Si", 0.5, 0.75, 0.1727], ["Si", 0.75, 0.5, 0.1727], ["Si", 0.125, 0.125, 0.1295], ["Si", 0.375, 0.375, 0.1295], ["Si", 0.125, 0.625, 0.1295], ["Si", 0.375, 0.875, 0.1295], ["Si", 0.625, 0.125, 0.1295], ["Si", 0.875, 0.375, 0.1295], ["Si", 0.625, 0.625, 0.1295], ["Si", 0.875, 0.875, 0.1295], ["Si", 0.0018, 0.9974, 0.0857], ["Si", 0.2481, 0.2529, 0.0838], ["Si", 0.0048, 0.4991, 0.0827], ["Si", 0.2523, 0.7477, 0.0857], ["Si", 0.4963, 0.0031, 0.0886], ["Si", 0.7504, 0.2495, 0.0882], ["Si", 0.5021, 0.4994, 0.0853], ["Si", 0.7569, 0.7445, 0.0848], ["Si", 0.1336, 0.3785, 0.0352], ["Si", 0.3759, 0.1247, 0.0427], ["Si", 0.1216, 0.8661, 0.0417], ["Si", 0.3847, 0.63, 0.0411], ["Si", 0.6282, 0.3712, 0.044], ["Si", 0.8805, 0.1317, 0.0455], ["Si", 0.6298, 0.8832, 0.049], ["Si", 0.88, 0.6223, 0.0366], ["Si", 0.9756, 0.2679, 0.9972], ["Si", 0.2665, 0.9765, 0.0034], ["Si", 0.0319, 0.7229, 0.9916], ["Si", 0.2554, 0.5266, 0.9924], ["Si", 0.5271, 0.2249, 0.0014], ["Si", 0.7346, 0.0233, 0.0068], ["Si", 0.494, 0.7886, 0.0036], ["Si", 0.7657, 0.4717, 0.9979], ["Zr", 0.0671, 0.0237, 0.5408], ["Zr", 0.3307, 0.2632, 0.7534], ["Y", 0.0309, 0.0194, 0.9215], ["O", 0.1444, 0.6722, 0.8416], ["O", 0.9773, 0.9687, 0.5943], ["O", 0.0317, 0.4345, 0.6296], ["O", 0.8136, 0.8961, 0.7542], ["O", 0.8329, 0.695, 0.5704], ["O", 0.9178, 0.4483, 0.5626], ["O", 0.6332, 0.1228, 0.9897], ["O", 0.6891, 0.5197, 0.9576], ["O", 0.0062, 0.5593, 0.4828], ["O", 0.185, 0.3074, 0.711], ["Y", 0.3107, 0.5647, 0.8318], ["Zr", 0.5581, 0.931, 0.6663], ["Y", 0.9812, 0.6654, 0.8823], ["Zr", 0.8504, 0.946, 0.8195], ["O", 0.1736, 0.5731, 0.6862], ["O", 0.4884, 0.5585, 0.4759], ["O", 0.7746, 0.5471, 0.6294], ["Zr", 0.1222, 0.0432, 0.7404], ["O", 0.8642, 0.9473, 0.8853], ["Zr", 0.5925, 0.2442, 0.7], ["O", 0.7461, 0.4198, 0.8131], ["Zr", 0.7001, 0.8852, 0.9129], ["O", 0.4236, 0.8503, 0.7055], ["O", 0.237, 0.6675, 0.7619], ["O", 0.891, 0.9657, 0.6754], ["Zr", 0.5673, 0.667, 0.7334], ["O", 0.8916, 0.2292, 0.6338], ["O", 0.7139, 0.224, 0.4757], ["O", 0.972, 0.1535, 0.7237], ["O", 0.9536, 0.7326, 0.6528], ["O", 0.3768, 0.3634, 0.4474], ["Zr", 0.503, 0.7124, 0.511], ["Zr", 0.4241, 0.9575, 0.762], ["Zr", 0.2147, 0.056, 0.8351], ["O", 0.0272, 0.9893, 0.4817], ["O", 0.0328, 0.194, 0.5436], ["O", 0.4715, 0.4696, 0.8693], ["O", 0.4103, 0.2601, 0.6882], ["Zr", 0.0566, 0.3434, 0.8494], ["O", 0.4124, 0.7143, 0.8768], ["O", 0.5597, 0.0511, 0.7253], ["O", 0.6698, 0.7171, 0.8834], ["O", 0.9922, 0.7736, 0.9443], ["Zr", 0.5485, 0.7633, 0.8357], ["O", 0.5163, 0.3278, 0.76], ["O", 0.7529, 0.2782, 0.7307], ["O", 0.35, 0.1068, 0.8797], ["O", 0.7374, 0.5787, 0.738], ["Y", 0.7901, 0.562, 0.5207], ["Zr", 0.278, 0.7122, 0.6988], ["O", 0.8608, 0.8675, 0.4452], ["O", 0.127, 0.0655, 0.6693], ["O", 0.5588, 0.7665, 0.957], ["O", 0.3828, 0.8702, 0.4453], ["O", 0.0841, 0.6786, 0.5682], ["O", 0.9977, 0.6385, 0.7548], ["O", 0.5203, 0.5951, 0.7991], ["O", 0.8601, 0.3962, 0.4516], ["O", 0.3764, 0.8764, 0.9869], ["Zr", 0.8063, 0.0733, 0.7307], ["O", 0.4272, 0.9145, 0.8315], ["O", 0.6793, 0.3997, 0.5509], ["O", 0.0307, 0.9698, 0.7955], ["O", 0.4967, 0.7809, 0.6216], ["O", 0.226, 0.7094, 0.4708], ["O", 0.2141, 0.0036, 0.9557], ["Zr", 0.6329, 0.2338, 0.5308], ["Zr", 0.299, 0.1437, 0.6572], ["O", 0.4729, 0.275, 0.9575], ["O", 0.2266, 0.811, 0.6389], ["O", 0.872, 0.3716, 0.9839], ["Zr", 0.0367, 0.2836, 0.6739], ["O", 0.4641, 0.8874, 0.536], ["O", 0.4145, 0.0156, 0.633], ["O", 0.4286, 0.6039, 0.7029], ["O", 0.6943, 0.7105, 0.4765], ["O", 0.3033, 0.0775, 0.721], ["O", 0.2421, 0.9794, 0.5547], ["O", 0.2418, 0.9237, 0.7809], ["O", 0.0975, 0.8536, 0.7162], ["O", 0.6987, 0.9033, 0.6147], ["O", 0.7861, 0.9494, 0.9654], ["O", 0.4106, 0.1222, 0.7964], ["O", 0.1812, 0.25, 0.6214], ["Zr", 0.1275, 0.4954, 0.7413], ["O", 0.2651, 0.1594, 0.4768], ["Zr", 0.0564, 0.8941, 0.6525], ["O", 0.6636, 0.7627, 0.6832], ["O", 0.1437, 0.6244, 0.9795], ["Zr", 0.5722, 0.403, 0.8167], ["Y", 0.3476, 0.9016, 0.9109], ["O", 0.0127, 0.1871, 0.9567], ["Zr", 0.683, 0.7133, 0.611], ["O", 0.5433, 0.9827, 0.9092], ["Y", 0.3775, 0.3126, 0.9019], ["Zr", 0.1709, 0.6083, 0.5204], ["Zr", 0.3516, 0.834, 0.5888], ["Zr", 0.3831, 0.0547, 0.5132], ["O", 0.9262, 0.7674, 0.8249], ["O", 0.5562, 0.816, 0.7717], ["O", 0.2772, 0.4279, 0.7771], ["O", 0.9659, 0.4224, 0.7087], ["Zr", 0.092, 0.7749, 0.7906], ["O", 0.0062, 0.4041, 0.7904], ["O", 0.9773, 0.4698, 0.8816], ["O", 0.6901, 0.0917, 0.6686], ["O", 0.6365, 0.3334, 0.6475], ["O", 0.4633, 0.1808, 0.5453], ["O", 0.2264, 0.3937, 0.8616], ["Zr", 0.9622, 0.6006, 0.6085], ["Y", 0.5301, 0.5858, 0.9258], ["Zr", 0.8395, 0.4273, 0.7579], ["O", 0.338, 0.4968, 0.95], ["O", 0.0782, 0.1571, 0.8663], ["Zr", 0.7717, 0.3646, 0.6089], ["O", 0.7987, 0.1046, 0.7928], ["O", 0.736, 0.167, 0.5759], ["Zr", 0.5244, 0.0734, 0.8513], ["O", 0.6628, 0.9305, 0.8423], ["O", 0.5179, 0.0504, 0.4695], ["O", 0.6064, 0.649, 0.5555], ["O", 0.5501, 0.2526, 0.8554], ["O", 0.3404, 0.6867, 0.5485], ["Y", 0.8607, 0.7397, 0.7153], ["O", 0.1706, 0.922, 0.8759], ["Zr", 0.0856, 0.3441, 0.5742], ["O", 0.1973, 0.4375, 0.5386], ["O", 0.1778, 0.1764, 0.7847], ["Zr", 0.8149, 0.0491, 0.6208]]}, "definitions": "The barrier for holes is the channel's valence edge less the insulator's, and that for electrons is the insulator's conduction edge less the channel's. By our own rule, the glass's valence edge passes over one filled level for every 20 anions, which in oxides usually puts it 0.2 to 0.7 eV under the highest, and with nitrogen can put it further. Its conduction edge passes over up to as many empty levels that are spread over fewer than ten atoms.", "run_times": ["r²SCAN and HSE06 on the channel's crystal in our DFT code (8 atoms): 26 s on 16 vCPUs (Intel Xeon).", "melt, quench and vibrations of the glass with PET-MAD, 6 runs (87 atoms): 726 to 2,023 s each on 4 vCPUs (AMD EPYC, Intel Xeon).", "r²SCAN relaxation of the glass in our DFT code, 6 runs (87 atoms): 100 to 357 s each on 16 vCPUs (AMD EPYC, Intel Xeon).", "levels of the glass in our DFT code, once with HSE06 and twice with dielectric-dependent PBE0, 6 runs (87 atoms): 132 to 382 s each on 16 vCPUs (AMD EPYC).", "melt and quench of the insulator on the channel with PET-MAD, 10 runs (220 atoms): 819 to 1,612 s each on 16 vCPUs (AMD EPYC, Intel Xeon).", "r²SCAN relaxation of the stack in our DFT code, 10 runs (220 atoms): 90 to 190 s each on 16 vCPUs (AMD EPYC, Intel Xeon)."]}